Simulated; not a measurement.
{"formula": "CuAs2O4", "space_group": "P4_2/mbc", "property": "the electronic and static permittivities, Born charges and optical vibrations at Γ", "method": {"name": "the dielectric response, starting from the crystal as relaxed in r²SCAN0", "program": "our DFT code", "run_in": "r²SCAN+rVV10, with HSE06's ε∞", "as_run": ["A magnet's response isn't set up here in r²SCAN0, so the crystal was relaxed again in r²SCAN+rVV10. Its cell is then 1.2% smaller, and its gap on the k-mesh is 1.62 eV."], "in_general": "Perturbation theory gives the electronic permittivity and, except in most magnets, the Born charges. Where it can't take the ground state's functional, another stands in. Harmonic vibrations give the ions' part. Against measurements, r²SCAN's electronic permittivity was typically 5% off (HSE06's 2%), at worst 31% high or 66% low, and the top frequency 3%. Across 120 crystals, r²SCAN's static permittivity was typically 4% off below 20, and 21% above. Our DFT code gives the electrons' response and force constants. A repeat uses VASP. Our own scripts take slopes where runs give only forces or Berry phases, impose symmetry and sum rules, find the modes, and apply Gonze and Lee's formulas.", "caveats": ["Our DFT code calculated the vibrations at Γ and the Born charges in r²SCAN+rVV10, from the forces and the Berry phases with atoms moved, for the relaxed crystal, in its magnetic order. Perturbation theory here doesn't take that functional with spin, so the electronic permittivity is HSE06's, on the same structure. In our tests HSE06's electronic permittivity was 5% below the measured one in MnO, and 7 to 25% below PBEsol+U's in four oxides."]}, "notes": ["Our DFT code calculated the vibrations at Γ and the Born charges in r²SCAN+rVV10, from the forces and the Berry phases with atoms moved, for the relaxed crystal, in its magnetic order. Perturbation theory here doesn't take that functional with spin, so the electronic permittivity is HSE06's, on the same structure. In our tests HSE06's electronic permittivity was 5% below the measured one in MnO, and 7 to 25% below PBEsol+U's in four oxides."], "values": {"electronic_permittivity": "3.69 (in HSE06, on the structure from r²SCAN+rVV10)", "static_permittivity": 7.4, "refractive_index": "1.92 (in HSE06, on the structure from r²SCAN+rVV10)", "birefringence": "0.189 (in HSE06, on the structure from r²SCAN+rVV10)", "lowest_optical_vibration_at_Γ_in_cm⁻¹": "35 (in r²SCAN+rVV10)", "highest_vibration_at_Γ_without_the_longitudinal_shift_in_cm⁻¹": "785 (in r²SCAN+rVV10)", "highest_vibration_at_Γ_with_the_longitudinal_shift_in_cm⁻¹": 785}, "structure": {"cell": {"a": 8.608, "c": 5.514}, "sites": [["Cu", "4d", 0, 0.5, 0.25], ["As", "8h", 0.16, 0.2017, 0], ["O", "8g", 0.2044, 0.7044, 0.25], ["O", "8h", 0.1201, 0.4002, 0]], "relaxed_in": "r²SCAN0", "starting_structure": "a measured one from the Crystallography Open Database"}, "notes_on_the_results": {"notes": ["A magnet's response isn't set up here in r²SCAN0, so the crystal was relaxed again in r²SCAN+rVV10. Its cell is then 1.2% smaller, and its gap on the k-mesh is 1.62 eV.", "Electronic permittivity ε∞, with the ions held: 3.44 in the plane of a and b and 4.18 along c, with a mean of 3.69. Well below the gap and above the vibrations, the mean gives a refractive index of 1.920, and the birefringence is 0.189, with the higher index for a field along c.", "Born charges in e, as means over directions: Cu +2.05 (principal values +1.84, +2.09 and +2.23), As +2.77 (principal values +1.67, +2.99 and +3.65), O1 −2.05 (principal values −3.86, −1.64 and −0.64), O2 −1.75 (principal values −2.81, −1.45 and −0.98).", "Static permittivity, with the ions free and the cell held: 6.26 in the plane of a and b and 9.76 along c, with a mean of 7.43. Of the 3.74 that the ions add to the mean, 1.65 comes from the vibration at 491 cm⁻¹ (kinetic energy 83% O and 13% As), 0.38 from that at 383 cm⁻¹ (82% O and 16% As) and 0.35 from that at 707 cm⁻¹ (89% O). The lowest vibration that adds 0.1 or more is at 72 cm⁻¹ (54% As, 24% O and 22% Cu), and adds 0.29. The polar vibrations' mean frequency, weighted by what each adds and taken over inverse squares, is 183 cm⁻¹.", "Optical vibrations at Γ, without the longitudinal shift, run from 35 to 785 cm⁻¹, and number 81. The lowest one's kinetic energy is 72% As and 28% O, and the highest one's 90% O and 10% As. With the field that a long polar wave brings, the polar vibrations reach 779 cm⁻¹ at most, so the highest frequency is still the 785 of one that isn't polar.", "For comparison, the crystal was relaxed again and calculated wholly in PBEsol, with a U of 7 eV on Cu, without dispersion forces. Its volume there is 2.3% larger. That gives a mean electronic permittivity of 4.23 and a static one of 8.53, with the lowest vibration at 26 cm⁻¹."]}, "run_times": {"this_calculation": ["Our DFT code, r²SCAN+rVV10 single point (28 atoms, 24 k-points, spin-polarised): 26 s on 4 vCPUs (Intel Xeon).", "Our DFT code, r²SCAN+rVV10 single point (28 atoms, 90 k-points, spin-polarised): 15 s on 16 vCPUs (Intel Xeon).", "Our DFT code, r²SCAN+rVV10 relaxation (28 atoms, 24 k-points, spin-polarised, 7 steps): 16 s on 16 vCPUs (AMD EPYC).", "Our DFT code, r²SCAN+rVV10 single point with band energies, 4 runs (28 atoms, 90 k-points, spin-polarised): from 14 s (bands at 13 k-points) to 27 s (bands at 25 k-points) on 16 vCPUs, summing to 86 s.", "Our DFT code, r²SCAN+rVV10 finite-difference Γ-point phonons with their ground state (28 atoms, 54 k-points, spin-polarised): 24 min on 16 vCPUs (Intel Xeon).", "Our DFT code, r²SCAN+rVV10 single point with Berry-phase polarisation, 14 runs (28 atoms, 96 k-points, spin-polarised): 99 s to 5.6 min each on 16 vCPUs, summing to 55 min.", "Our DFT code, HSE06 single point (28 atoms, 12 k-points, spin-polarised): 44 s on 16 vCPUs (AMD EPYC).", "Our DFT code, HSE06 DFPT permittivity and Born charges with their ground state (28 atoms, 12 k-points, spin-polarised): 9.1 min on 32 vCPUs (AMD EPYC).", "Our DFT code, PBEsol+U single point, 2 runs (28 atoms, 24 k-points, spin-polarised): 20 to 22 s each on 4 vCPUs (Intel Xeon).", "Our DFT code, PBEsol+U search for the lowest filling of the orbitals (28 atoms, 8 k-points, spin-polarised, light settings): 3.7 min on 4 vCPUs (Intel Xeon).", "Our DFT code, PBEsol+U relaxation, 3 runs (28 atoms, spin-polarised): from 12 s (90 k-points, 2 steps) to 20 s (24 k-points, 4 steps) on 16 vCPUs, summing to 49 s.", "Our DFT code, PBEsol+U single point with band energies, 2 runs (28 atoms, 90 k-points, spin-polarised): 11 s (bands at 6 k-points) and 15 s (bands at 25 k-points) on 16 vCPUs.", "Our DFT code, PBEsol+U DFPT Γ-point phonons, permittivity and Born charges with their ground state (28 atoms, 54 k-points, 96-point k-mesh for the field's response in a reduced basis, spin-polarised): 30 min on 16 vCPUs (Intel Xeon).", "Together these used 35 vCPU-hours."]}}